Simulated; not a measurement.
{"material": "amorphous Sn₇₈In₁₇Si₅ oxide", "nominal_atomic_percent": {"In": 5.83, "O": 65.69, "Si": 1.72, "Sn": 26.76}, "how_its_cells_were_made": "The learned potential PET-MAD-S 1.6 cooled 6 melts of about 101 atoms (starting temperature 3400 to 3800 K) at 74 to 83 K/ps, with its pressure corrected to DFT's, to 45% of their starting temperature, and then to 300 K in a few ps. VASP, in r²SCAN+rVV10 without spin, then relaxed each glass's atoms and volume at 0 K. Springs kept the hot anions from pairing. So fast a quench leaves more disorder than a real glass has, and the composition may really crystallise or unmix.", "cell": "Number 2 of 6. One cell's values scatter about the glass's.", "atoms_in_the_cell": {"In": 6, "O": 65, "Si": 1, "Sn": 27}, "structure": {"method": "A learned potential's quench, last relaxed in r²SCAN+rVV10 by our DFT code.", "cubic_cell_side_angstrom": 10.771, "positions_angstrom": {"In": [[0.9, 3.38, 3.73], [2.33, 8.04, 7.24], [0.16, 3.25, 7.19], [9.71, 9.15, 0.52], [2.74, 6.09, 4.65], [3.71, 0.8, 0.11]], "O": [[9.1, 4.86, 0.71], [6.77, 3.66, 1.34], [0.58, 9.89, 3.86], [3.95, 7.17, 9.94], [10.2, 4.72, 8.87], [5.17, 0.13, 9.49], [9.94, 2.33, 10.35], [3.03, 7.65, 3.07], [1.18, 9.84, 6.51], [1.22, 7.32, 5.55], [4.08, 0.7, 6.34], [10.46, 2.55, 2.2], [5.42, 0.97, 4.08], [4.11, 8.48, 6.08], [2.44, 4.66, 3.12], [10.48, 10.41, 9.7], [6.79, 6.9, 2.46], [4.69, 5.73, 1.72], [5.85, 7.9, 8.32], [5.99, 2.5, 6.21], [2.39, 9.47, 8.86], [1.54, 6.08, 0.71], [8.91, 4.07, 6.56], [5.14, 3.44, 3.46], [1.98, 1.27, 9.8], [3.44, 3.96, 5.89], [0.44, 4.46, 5.5], [7.5, 1.67, 8.0], [3.81, 4.7, 9.97], [7.88, 9.6, 1.56], [10.43, 5.16, 3.19], [6.4, 10.19, 6.66], [4.39, 2.82, 0.9], [9.2, 7.24, 4.82], [5.35, 0.35, 1.39], [1.42, 6.98, 8.96], [2.53, 2.06, 4.12], [9.72, 7.14, 10.58], [7.53, 3.95, 9.34], [7.68, 4.65, 4.23], [5.02, 2.83, 8.66], [2.21, 0.63, 1.65], [3.45, 6.25, 7.05], [4.89, 6.11, 4.57], [1.74, 1.63, 6.89], [10.68, 1.56, 4.7], [6.91, 7.81, 5.73], [3.56, 9.13, 1.03], [9.63, 7.9, 2.38], [1.52, 3.56, 0.44], [5.77, 5.1, 7.38], [10.23, 0.18, 1.49], [8.3, 6.79, 7.99], [1.88, 4.0, 8.23], [7.86, 9.82, 9.28], [9.49, 9.25, 6.99], [6.39, 5.99, 10.19], [8.76, 9.88, 4.32], [5.8, 9.02, 3.46], [3.12, 10.2, 4.19], [10.21, 1.4, 7.8], [7.63, 1.33, 0.02], [5.93, 8.36, 0.26], [1.0, 8.68, 1.03], [7.99, 1.81, 2.73]], "Si": [[5.52, 7.34, 9.81]], "Sn": [[8.91, 0.9, 9.2], [8.59, 5.74, 9.59], [1.16, 5.09, 9.69], [5.62, 0.98, 7.69], [3.8, 4.35, 7.81], [8.71, 2.9, 1.08], [7.18, 3.61, 7.33], [9.6, 0.64, 3.3], [6.64, 10.28, 0.1], [2.28, 8.12, 10.39], [5.33, 6.88, 6.44], [1.71, 0.56, 5.18], [4.31, 2.42, 5.05], [0.74, 1.59, 0.63], [5.96, 1.94, 2.4], [5.7, 3.99, 10.34], [9.4, 5.28, 4.97], [10.47, 8.71, 5.37], [2.15, 9.49, 2.54], [10.34, 6.25, 1.57], [4.99, 9.99, 5.09], [4.84, 7.82, 2.09], [3.11, 4.51, 1.26], [7.85, 8.38, 3.34], [7.68, 8.64, 7.45], [1.1, 0.23, 8.27], [6.09, 5.18, 3.24]]}}, "density": {"method": "The volume that VASP's r²SCAN+rVV10 gave after the learned potential's quench.", "known_error": "It was 4% from the measured density (root mean square) in 45 oxide glasses and dense films.", "g_per_cm3": 6.59}, "thermal_conductivity": {"method": "Calculated by the harmonic theory of Allen and Feldman, in r²SCAN+rVV10 without spin, by our plane-wave PAW DFT code. That relaxed the cell's atoms again at its volume, to 0.003 eV/Å, and found its force constants by perturbation theory, at 500 eV and Γ. They were interpolated to 4×4×4 wavevectors, with the long-ranged forces of the Born charges. A mode's diffusivity sums its couplings to the others by the heat flux, and we gave that sum's delta function a Gaussian's standard deviation of 1.1 meV, which is four spacings of the lower half of the modes. The modes have Bose–Einstein statistics, and the structure is frozen at every temperature. Anharmonicity, the long free paths of sound waves, any electrons' heat and a film's interfaces are left out.", "known_error": "It usually reads low, and it failed its check on films. For about 55 bulk oxide glasses at room temperature, it gave a median 0.8 of the measured value, and 0.65 to 1.1 for eight in ten. About a quarter of those were measured as diffusivities, which we multiplied by our own heat capacities. For 19 oxide and nitride films the median was 0.8 too, but that range was 0.5 to 1.6, and it predicted the changes between one laboratory's films no better than assuming none. In–Zn and In–Ga–Zn oxides read 0.45 to 0.75, and no oxide of Hf or Zr could be checked. Other temperatures are nearly unchecked, and the cold values can be much lower still, as Si₃N₄'s was at 100 K.", "at_300_k_w_per_m_k": 0.806, "along_x_y_and_z_at_300_k_w_per_m_k": [0.846, 0.826, 0.745], "by_temperature_w_per_m_k": {"100 K": 0.423, "150 K": 0.573, "200 K": 0.679, "250 K": 0.754, "300 K": 0.806, "400 K": 0.87, "500 K": 0.906, "600 K": 0.927}}, "dielectric_response": {"method": "Perturbation theory in r²SCAN+rVV10 by our DFT code, on a shifted 2×2×2 mesh, with the ions' part from the harmonic modes at Γ. One soft mode can dominate that part in a cell.", "known_error": "These weren't themselves checked against measurements. In 356 oxide cells both constants were a median 2% above those of a method in VASP, whose static constant erred by about 25% against measured oxides. That one was 1.6 to 1.8 times too high for five of nine films with much La or Zr, and only 0.4 to 0.6 of the four highest measured constants, those of Nb₂O₅, SrTa₂O₆, LaLuO₃ and a bismuth borate.", "electronic_dielectric_constant": 4.31, "static_dielectric_constant": 15.0, "mean_born_charges_e": {"In": 3.48, "O": -2.08, "Si": 3.39, "Sn": 4.12}}, "run_times": ["r²SCAN+rVV10 relaxation, perturbation theory with a field and Allen–Feldman sums in our DFT code (99 atoms): 646 s on 16 vCPUs (AMD EPYC)."]}